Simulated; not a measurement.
{"formula": "CaCuP4O12", "space_group": "C2/c", "property": "relaxed structure and formation energy", "method": {"name": "r²SCAN+U (U = 3 eV on Cu)", "program": "dft", "known_error": "On oxides, oxysalts and halides of mono- and divalent Cu in our tests, each left out of the fit of its elements' energies, it missed measured formation enthalpies by 0.02 eV per atom on average. Its competing phases and elements may have used one too. Put on one zero, their energies agreed within 0.13 meV per atom in nine of ten, but about one magnetic run in fifty ended in another state."}, "notes": ["The hull is built from a list of measured and predicted phases of these elements, in the same method. Most of those were relaxed by a learned potential and then loosely by DFT, which in a few left the potential's cell as it was.", "The energies of the metals with a U, and of O₂, F₂ and Cl₂, each have a shift that is fitted to measured formation enthalpies.", "A label such as P1 counts that element's sites, in the structure's order.", "The formation energy is relative to fcc Ca, Cu's fitted energy, black P (measured enthalpies usually start from red P or else from white P, which lies higher) and O₂'s fitted energy.", "Our list of phases has no other structure of this formula, so none was compared.", "The relaxed crystal is itself among the listed phases, one from the Materials Project.", "In our tests on ten oxides and oxychlorides of divalent Cu, the gap in r²SCAN with a U missed measured ones by 0.4 eV on average, and was from 1.0 too narrow to 0.4 too wide.", "r²SCAN+U can choose the wrong magnetic order, or give one to a crystal that really has none."], "caution": "Some of these results are doubtful; see the notes after them.", "values": {"formation_energy_eV_per_atom": -2.441, "energy_above_hull_meV_per_atom": 10, "band_gap_eV": 2.57, "gap_is_direct": true, "least_direct_gap_eV": 2.57, "density_g_per_cm3": 3.05, "volume_Å3_per_atom": 12.69, "magnetic_order": "antiferromagnetic", "kind_of_order_is_decided_in_this_method": true, "net_moment_μB_per_formula_unit": 0.0, "dimensions_of_bonding": 3, "is_polar": false, "nearest_neighbours_Å": {"P–O": 1.47, "Cu–O": 1.97, "Ca–O": 2.24}, "neighbours": {"Ca": "6 O (2 at 2.24 and 4 at 2.37 Å) [CaO₆ octahedron, angles 76 to 103°]", "Cu": "6 O (2 at 1.97, 2 at 2.11 and 2 at 2.21 Å) [CuO₆ octahedron, uneven bonds]", "P1 and P2": "4 O at 1.47 to 1.61 Å", "O1": "1 P at 1.47 Å and 1 Ca at 2.24 Å", "O2 and O5": "1 P at 1.50 to 1.52 Å, 1 Cu at 1.97 to 2.21 Å and 1 Ca at 2.37 Å", "O3 and O4": "2 P at 1.59 to 1.61 Å (128 to 138° apart)", "O6": "1 P at 1.47 Å and 1 Cu at 2.11 Å (P–O–Cu 158°)"}, "shortest_distances_of_other_pairs_Å": {"Ca–Cu": 3.36}, "lowest_mixture_of_other_formulas": [{"formula": "CaP2O6", "space_group": "Cc", "share_of_atoms": 0.5, "formation_energy_eV_per_atom": -2.82}, {"formula": "CuP2O6", "space_group": "C2/c", "share_of_atoms": 0.5, "formation_energy_eV_per_atom": -2.081, "structure_is_from": "the Materials Project"}], "energy_above_that_mixture_meV_per_atom": 10}, "structure": {"cell": {"a": 12.216, "b": 8.676, "c": 9.731, "beta": 117.63}, "sites": [["Ca", "4e", 0, 0.5534, 0.25], ["Cu", "4c", 0.25, 0.25, 0], ["P", "8f", 0.0061, 0.2184, 0.4704], ["P", "8f", 0.1917, -0.0023, 0.6907], ["O", "8f", 0.0432, 0.3595, 0.4193], ["O", "8f", 0.0495, 0.2332, 0.9211], ["O", "8f", 0.087, 0.1199, 0.1785], ["O", "8f", 0.1234, 0.1063, 0.5431], ["O", "8f", 0.2147, 0.4081, 0.8395], ["O", "8f", 0.241, 0.0825, 0.8382]], "relaxed_in": "r²SCAN+U (U = 3 eV on Cu)", "before_relaxation": {"source": "a calculated one from the Materials Project", "space_group": "C2/c", "cell": {"a": 12.023, "b": 8.771, "c": 10.27, "beta": 116.94}, "sites": [["Ca", "4e", 0, 0.55, 0.25], ["Cu", "4c", 0.25, 0.25, 0], ["P", "8f", 0.0064, 0.2241, 0.4761], ["P", "8f", 0.1885, 0.0047, 0.6906], ["O", "8f", 0.034, 0.3629, 0.4139], ["O", "8f", 0.0602, 0.2431, 0.9284], ["O", "8f", 0.0688, 0.1031, 0.152], ["O", "8f", 0.1361, 0.1372, 0.5678], ["O", "8f", 0.2174, 0.414, 0.8402], ["O", "8f", 0.2329, 0.069, 0.8389]]}}, "notes_on_the_results": {"notes": ["DFT reaches this structure both by itself and after a learned potential has taken the relaxation's first steps. No distortion of lower symmetry was looked for, except any that an order of spins or orbitals brings, so the crystal may be unstable against one.", "Occupations of the d shells' natural orbitals, out of 1 for each spin, with U = 3 eV on Cu: Cu, majority 1.00 × 2, 0.99 × 3 and minority 1.00 × 3, 0.99, 0.22.", "The electrons with a U may settle in several states, and this is the lowest that a search found in this cell.", "The band gap is direct, at the zone-boundary point k = (0.5, 0.5, −0.5). The valence bands are as high at the zone-boundary point k = (1, 0, 0), to within 0.01 eV. Here k is in the reciprocal axes of the conventional cell."]}, "run_times": {"relaxation_and_ground_state": ["The learned potential PET-MAD, first guess at the structure, which DFT may not use (36 atoms): 26 s on 4 vCPUs (AMD EPYC).", "r²SCAN+U single point, 17 runs (spin-polarised): from 13 s (36 atoms, 18 k-points) to 46 s (36 atoms, 84 k-points) on 16 vCPUs (AMD EPYC), summing to 6.3 min.", "r²SCAN+U single point (36 atoms, 3×3×3 k-mesh, light settings): 20 s on 4 vCPUs (AMD EPYC).", "r²SCAN+U search for the lowest filling of the orbitals, 2 runs (36 atoms, 9 k-points, spin-polarised, light settings): 85 s to 4.3 min each on 4 vCPUs (AMD EPYC).", "r²SCAN+U search for the lowest filling of the orbitals (36 atoms, 9 k-points, spin-polarised, light settings): 14 s on 16 vCPUs (AMD EPYC).", "r²SCAN+U relaxation, 3 runs (36 atoms, spin-polarised): from 15 s (16 k-points, 2 steps) to 41 s (16 k-points, 14 steps) on 16 vCPUs (AMD EPYC), summing to 96 s.", "r²SCAN+U single point with band energies, 2 runs (36 atoms, 84 k-points, spin-polarised): 89 s (bands at 96 k-points) and 2.0 min (bands at 141 k-points) on 16 vCPUs (AMD EPYC).", "Together these used 3.5 vCPU-hours."]}}